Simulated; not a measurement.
{"film": "Ni", "face": "Ni(111)", "precursor": "Ni(acac)2", "co_reactants": ["SiH4"], "abbreviations": {"Hacac": "acetylacetone (enol), C5H8O2", "acac": "acetylacetonate, C5H7O2"}, "about": "A calculated cycle of thermal atomic layer deposition (ALD), in growth on one face of the film itself, so it says nothing of nucleation on another material. Its values are calculated, and use a measurement only where they say so. The precursor and the process may never have been tried, and volatility wasn't calculated. * marks an adsorbed species, (g) a gas and (s) a solid. Formulas show which atoms are joined, and no multiple bonds.", "caveat": "In rev-vdW-DF2's tests of this slab with Cl, CO and an adatom, a finer k-mesh than the energies' moved an energy of adsorption by up to 0.01 eV (0.8%), a wider cell (where the site was the same) by 0.007 eV (0.4%), and more held layers by 0.01 eV (0.6%), where the percentages are of those energies' mean size. r²SCAN+rVV10 makes the clean slab a stronger magnet than rev-vdW-DF2 does (0.81 μB an atom against 0.65), and can stand apart on it: counted from CH₄ and H₂, it puts a C atom 0.48 eV higher, against at most 0.13 on the pure metals without spin.", "series": ["Thermal ALD on Ni(111) with SiH4, in which the metal's precursor changes", "Thermal ALD on Ni(111) from Ni(acac)2, in which the co-reactant changes", "Thermal ALD from Ni(acac)2 and SiH4, in which the film or its face changes"], "conditions": "Ni(acac)2 at 10 Pa for 2 s, then SiH4 at 100 Pa for 10 s, each followed by 5 s in vacuum.", "method": {"slab": "The slab was cut from the crystal at rev-vdW-DF2's lattice (a = 3.497 Å), and is 6.1 Å thick, with its lowest 50% of atoms held. It's a magnet in rev-vdW-DF2, with up to 0.7 μB on an atom, and the learned potentials that proposed its structures take no spin.", "dft": "Plane-wave PAW DFT in our DFT code. Each adsorbed fragment and each step was calculated alone on a slab about 11 to 14 Å wide. Learned potentials proposed poses and paths, and rev-vdW-DF2 gave the structures and the adsorbates' harmonic vibrations. r²SCAN+rVV10, optB88-vdW and RPBE are single points on those. optB88-vdW is close kin to rev-vdW-DF2, so their agreement shows little. RPBE has no dispersion, and can leave a molecule unbound on those structures, which acts as a false barrier to its landing, so its kinetics means little for bulky precursors.", "network": "The steps were listed by rule: the loss of each ligand, the scissions of small fragments, chosen transfers of H and of ligands, and the ways to volatile products. A step outside that list may be faster. A metal complex or silane that any of our cycles doses is taken only in the pose in which it lands, even where a step makes it on the face. Some have a form that is lower by 0.2 to about 2 eV, so such a step can be far too slow. A larger ligand breaks down only by the one or two routes that a rough search with the learned potential PET-MAD found easiest, and takes H in one order. That choice matters: for one Ru precursor, adding other cycles' carbon fragments cut the growth 7 to 600 times, and the precursor's own deposition thousands of times.", "rates": "Harmonic transition-state theory, on the adsorbates' own modes less a saddle's lowest, with those under 50 cm⁻¹ raised to that, and ideal gases with their full entropy. There's no tunnelling, and equivalent paths count once. Diffusion and a molecule's landing in its adsorbed state are assumed to have no barrier. An atom joins or leaves a solid, with no barrier, as a bare adatom. On a flat face a lone one usually lies well above the solid, so the last ligand may leave more easily at a real step or island. A metal atom can also do so with one of the face's O, as at a kink, and in a further run with one halogen. Either can give etching, which may or may not be real. Where DFT's layers of a compound film's own elements, or of Al or Zn, gather into islands, atoms also pass straight between those and the solids, which can speed etching as well as growth, though a step's values are a lone adatom's. Other atoms first have to leave theirs.", "simulation": "Our own mean-field rate equations, with 15 sites a nm² and nothing fitted to measurements, ran from the clean face for up to 100 cycles. Residues can go on building up for thousands, so even a growth that isn't marked as still changing may later fall, or stop. By-products never return, one with a metal, Si or B but no C or H leaves no faster than its vapour pressure in that functional allows (where it isn't also a reactant, and the calculated solids and 100 Pa of O2 can make it up; RPBE's is often many powers of ten above the others', and can give false etching), and the face keeps its structure. In a cycle, residues stay on top and block the face, and a solid that their chemical potentials favour is only noted. The precursor was also run by itself, on the steps that all its cycles on this face share, and once more with its metal's carbides, nitrides, oxides and phosphides free to grow and one atomic layer of the film within reach. Any carbon of its own can also become graphite, with no barrier, in a third such run, and in no other. In those three its own O, and its N except on a nitride, are crowded as its other fragments are. No other solid has a surface of its own, so the model can miss the growth of an oxide that ends a real window. The cycles ended sooner only where they repeated exactly, or were very slow to integrate. Any others are marked as still changing if their deposit varied by over 5% plus 0.005 atoms a nm² in the last 30, unless they swing. A swing's mean can depend on the time steps. Si or B that nothing takes up stays adsorbed, so its dose limits itself by assumption. Bare foreign adatoms that are under 1e-20 a site name no solid, unless the face also holds islands of them, or bare carbon chains.", "crowding": "A fragment's binding weakens as in DFT's layers of it, or of one with the same two or more atoms other than H, and steeply beyond the densest, which a small cell can make too sharp for a large ligand. Any other, and NH3, is raised by the layer's spreading pressure times its van der Waals footprint, and if it's volatile by at most its binding. Any attraction in DFT's layers is left out, unless single atoms gather into islands. A gas with a calculated vapour pressure counts as volatile above 1e-4 Pa, a sharp switch that can itself start or stop the growth. Only this cycle's own layers lend their curves, so another cycle on this face may crowd the same fragment differently. A molecule that may lie on top of the layer takes almost no room, so one that evaporates slowly can pile up past a layer. A metal complex's saddle is raised as its reactants are, and any other by the mean of its two sides. There are no hydrogen bonds between unlike species, so NH3 and H2O are hindered too much. In 5678 of our rev-vdW-DF2 calculations of a fragment or a saddle in a layer of another, made after this rule was chosen, the mean rise was 0.52 eV, and 0.80 eV by this rule, whose mean error was 0.50 eV (77% of the rises' mean size). 40% of those layers were of O, CO, Cl or F, and 75% on pure metals. A full layer can jam, since a step's products need their whole size in it, which can give a false lack of growth. Growth can be very sensitive to those sizes: making one residue 7% smaller cut one cycle's a hundredfold, and giving fragments that differ only in H their own sizes, in place of one, moved some onsets by over 200 K, in several functionals alike. The model also assumes that H crowds only H, that bare metal atoms crowd only each other, that a co-reactant's own O, N, halogen, Si, B, Al or Zn species crowd only each other (but for O beside a halide or oxide precursor), and that all the rest crowd each other. In DFT's layers those groups do crowd each other. The assumption stands in for a real layer's defects and for reactions on top of it, so the groups' amounts can add up to more than a real face holds. One further run has a single group. Where a layer was calculated in two cells, and its lone fragment binds more strongly in the wider one than in the narrower, that gain is left out, as is any smaller repulsion."}, "checks_against_measurements": ["This model missed our pass mark against published processes (70% of each outcome right, and temperatures within 50 K, better than guessing their median and 75% in order). So did an earlier version, whose cases guided its changes. It ran at its own doses, on flat faces, and is fitted to no case, but wasn't built blind to any. Growth counted, self-limited or not, at any temperature that the paper tried, unless one foreign solid stayed favoured. The figures are rev-vdW-DF2's. Its new cases are too few for a pass. Of 6 processes that grew the metal, it grew it in 3, but all of those are just old cases with one more dose. In 6 that grew an oxide or a nitride, it grew no metal, but nothing else either. For 7 precursors, its temperatures of decomposition were a mean 219 K from the published ones (42% of the absolute temperature; +162 K with its sign), or 120 K (23%; +40 K) if their carbon can become graphite, against 85 K for guessing their median. Many of the published ones are only upper bounds, and one is disputed. On the old cases, which are no test of the changes, it grew the metal in 19 of the 24 that did (RPBE in 4, and rev-vdW-DF2 in 2 if every adsorbate crowds every other), and wrongly in 3 of the 11 that didn't. It was off by 78 K (16%; +58 K) in 18 lowest reported temperatures of growth, against 47 K for guessing, and by 267 K (50%; +255 K) in 8 of decomposition, or 126 K (24%; +37 K) with graphite, against 86 K. Temperatures outside 50 to 650 °C count as those ends, and without graphite 9 of the 15 precursors didn't decompose below 650 °C. Most of the processes that grew the metal burn the ligands of Ru, Rh or Ir, and none confirms the model's growth from a chloride, or of a silicide or an aluminide.", "The model also missed our pass mark on published processes for Co, Cu, Ni, Pt, W and four nitrides, with no silicide or aluminide among them. They were listed beforehand, but the model was then changed after runs on closely related cycles, and a few weren't calculated. In rev-vdW-DF2 it grew the metal in 13 of 15 that did (7 if every adsorbate crowds every other, and 4 in RPBE), though two of those were only a Cu precursor's own decomposition. The count stayed at 13 until more of nitrogen's steps were added, which made it 14, but that came after these results had been seen, so the gain is no test. It grew the metal in just 2 of 12 more that had been set aside as poorer tests. It grew a conducting nitride in 2 of 10 that did, and only from 450 °C. Of 28 that gave an oxide, another nitride or nothing, it wrongly grew the conductor in 11 (4 with that crowding), and nothing in 14. With O₂ or O₃ as the only co-reactant, all 12 processes of Co, Cu, Ni and W really gave oxides, but it gave the metal in 7. It was off by a mean 122 K (23% of the absolute temperature; +89 K with its sign) in 11 lowest reported temperatures of growth, most of all on the nitrides, against 79 K for guessing their median. In 11 temperatures of decomposition, many only bounds and none on Cu or Ni, it was off by 264 K (51%; +264 K), or 135 K (26%; +84 K) with graphite, against 66 K. Those figures count as 650 °C the 2 that didn't grow below that, and the 7 that didn't decompose (1 with graphite).", "Against the tabulated enthalpies of 26 whole reactions of 12 precursors (halides, carbonyls and RuO₄), for each molecule of precursor, the mean absolute error was 1.57 eV (47% of the mean size) in rev-vdW-DF2, 1.59 (47%) in r²SCAN+rVV10, 1.94 (57%) in optB88-vdW and 1.76 (52%) in RPBE. Every one was too far uphill in every method, so the methods' spread doesn't show this error. VASP repeated three of them in all but RPBE, and was a further 0.05 to 0.36 eV uphill (2% to 13% of the error). In rev-vdW-DF2, 93 differences between them of over 0.3 eV (5.1 on average) were 15% off, and 95% had the right sign. So rev-vdW-DF2 missed our pass mark (0.5 eV and 15%). For 3 that burn two precursors' ligands, the mean absolute error was 5.53 eV (8.9% of the mean size) in rev-vdW-DF2, 4.46 (7.1%) in r²SCAN+rVV10, 5.67 (9.1%) in optB88-vdW and 4.88 (7.8%) in RPBE. So rev-vdW-DF2 missed our pass mark (the same).", "Against 15 barriers of small molecules on Ru, Rh, Ir and NiAl, derived from measurements (three are those of functionals that match molecular beams, one of them RPBE), the mean absolute error was 0.41 eV (46% of the mean size) in rev-vdW-DF2, 0.50 (55%) in r²SCAN+rVV10, 0.35 (39%) in optB88-vdW and 0.16 (18%) in RPBE. On average rev-vdW-DF2 put the 7 from the gas 0.56 eV (77%) too low, the 5 splittings on the surface 0.29 eV (31%) too low and the 3 recombinations 0.28 eV (22%) too high. In rev-vdW-DF2, 29 differences between them of over 0.2 eV (0.87 on average) were 58% off, and 86% had the right sign. So rev-vdW-DF2 missed our pass mark (0.2 eV and 25%, with differences under 50% off and 85% right in sign). RPBE met it. Trends between faces are barely tested. No measured case had a halogen, a precursor or a large ligand, or was on Mo or a silicide.", "Against 9 binding energies of H, O and small molecules on Ru, Rh and Ir, derived from measurements, the mean absolute error was 0.33 eV (29% of the mean size) in rev-vdW-DF2, 0.49 (43%) in r²SCAN+rVV10, 0.33 (29%) in optB88-vdW and 0.29 (25%) in RPBE. In rev-vdW-DF2, all of them were too strong. RPBE's error is mostly that of NH₃ and two alkanes, which it binds too weakly or not at all. In rev-vdW-DF2, 7 differences between them of over 0.2 eV (0.61 on average) were 25% off, and 100% had the right sign. So rev-vdW-DF2 missed our pass mark (0.2 eV and 25%, with differences under 50% off and 85% right in sign). Trends between faces are barely tested. No measured case had a halogen, a precursor or a large ligand, or was on Mo or a compound."], "this_network": {"fragments": 57, "steps": {"with a saddle": 80, "with no saddle on their lowest proposed path": 2, "with an estimated top": 1, "dropped, since a fragment of theirs falls apart by itself": 1}, "layers": 14}, "how_steps_are_given": "Each functional's list is the reaction energy and the barrier (electronic, in eV), and log10 of the rate constant per second at 200, 300 and 400 °C. All are for the bare face, and count from reactants that lie apart, so crowding changes them. A rate is the constant times each reactant's coverage, and a landing's is for one site at its dose's pressure. The bonds and the prefactor are rev-vdW-DF2's, and the prefactor goes with the electronic barrier at 300 °C. The lists of fastest steps rank only scissions, chosen transfers and desorption, and not additions or most other reverse steps, which may be faster.", "cycle": {"simulation": "rev-vdW-DF2's at 400 °C", "outcome": "no growth of Ni, with solid Si favoured", "route": "A closed route for one unit of film, which doesn't run at any useful rate. It's pieced together from the commonest steps in any of that simulation's cycles, with a preference for taking up a co-reactant and for ordinary by-products.", "net": {"reaction": "Ni(acac)2(g) + 13/11 SiH4(g) → Ni(s) + 13/11 SiH3OC(CH3)(CHC(CH3)(O))(g) + 4/11 CH3C(CH2)OH(g) + 13/11 C2H4(g) + 7/11 CO2(g)", "electronic energy, and free energy at 200, 300 and 400 °C with each gas at 1 bar, in eV": {"rev-vdW-DF2": [0.2, -0.85, -1.06, -1.28], "r²SCAN+rVV10": [0.41, -0.64, -0.85, -1.07], "optB88-vdW": [0.25, -0.79, -1.0, -1.22], "RPBE": [-0.01, -1.06, -1.27, -1.49]}, "agreement": "The functionals agree on the sign at 300 °C, where they differ by up to 0.42 eV, or 40% of its mean size.", "by_other_methods": {"about": "Enthalpy at 298 K, partly from measurement. The gases and the solid's free atoms are in each method, in Gaussians, with rev-vdW-DF2's vibrations. The atoms condense by their elements' measured enthalpies of sublimation (CRC Handbook, 2000), and a compound forms from its elements in rev-vdW-DF2. It has no spin–orbit coupling, whose lowering of a heavy atom would put deposition further downhill. No rate or simulation uses it. Against the tabulated enthalpies of 12 reductions of gaseous halides and oxides by H₂, the mean absolute error was 0.46 eV (20% of the mean size) in ωB97M-V, 0.55 (23%) in ωB97M(2) and 0.35 (15%) in CCSD(T). So ωB97M-V missed our pass mark (0.5 eV and 15%). On the 26 reactions by which the slabs' methods were checked, the mean absolute error was 0.72 eV (21% of the mean size) in ωB97M-V, 0.85 (25%) in ωB97M(2) and 0.32 (9.4%) in CCSD(T). On the 3 that burn ligands, the mean absolute error was 1.68 eV (2.7% of the mean size) in ωB97M-V, 1.68 (2.7%) in ωB97M(2) and 0.32 (2.1%) in CCSD(T) (on the 1 that gave a value). No scored case had Rh or Ir. The double hybrid ωB97M(2) can break down on Ni and Co complexes: it gives 4.0 eV for Ni(CO)4 → Ni + 4 CO, over twice CCSD(T)'s 1.9. No scored case had Co.", "enthalpy_at_25_°C_eV": {"CCSD(T)": 0.18, "ωB97M-V": -0.22, "ωB97M(2)": 0.5}}}, "doses": [{"dose": "Ni(acac)2", "sum": "Ni(acac)2(g) + 13/11 Si* → Ni(s) + 13/11 SiH3OC(CH3)(CHC(CH3)(O))(g) + 4/11 CH3C(CH2)OH(g) + 7/11 CO2(g) + 13/11 C2*", "steps": [{"step": "Ni(acac)2(g) → Ni(acac)2*", "rev-vdW-DF2": [-2.17, 0.0, 3.7, 3.7, 3.6], "r²SCAN+rVV10": [-2.93, 0.0, 3.7, 3.7, 3.6], "optB88-vdW": [-2.18, 0.0, 3.7, 3.7, 3.6], "RPBE": [1.53, 1.53, -20.2, -17.4, -15.4]}, {"step": "Ni(acac)2* → Ni(acac)* + acac*", "note": "Its lowest proposed path only rose, with no saddle, so the barrier is a lower bound for that path.", "rev-vdW-DF2": [0.31, 0.6, 7.4, 8.6, 9.4], "r²SCAN+rVV10": [0.21, 0.39, 9.7, 10.5, 11.1], "optB88-vdW": [0.26, 0.52, 8.3, 9.3, 10.0], "RPBE": [-0.87, 0.25, 11.2, 11.7, 12.1], "log10_prefactor": 13.9}, {"step": "Ni(acac)* → Ni* + acac*", "times": "2/11", "rev-vdW-DF2": [0.36, 0.71, 4.5, 5.6, 6.5], "r²SCAN+rVV10": [0.31, 0.67, 4.8, 6.0, 6.8], "optB88-vdW": [0.48, 0.82, 3.3, 4.7, 5.7], "RPBE": [1.34, 1.74, -6.5, -3.4, -1.2], "bonds_at_the_saddle": "Ni–O 2.44 Å", "log10_prefactor": 11.9}, {"step": "Ni(acac)* → Ni(CH3C(O)CHC(CH2)O)* + H*", "times": "9/11", "rev-vdW-DF2": [-0.26, 0.46, 8.8, 9.4, 9.8], "r²SCAN+rVV10": [-0.41, 0.36, 9.8, 10.2, 10.5], "optB88-vdW": [-0.16, 0.6, 7.3, 8.1, 8.7], "RPBE": [0.6, 1.32, -0.3, 1.8, 3.3], "bonds_at_the_saddle": "C–H 1.45 Å", "log10_prefactor": 13.4}, {"step": "Ni(CH3C(O)CHC(CH2)O)* → Ni* + CH3C(O)CHC(CH2)O*", "times": "9/11", "rev-vdW-DF2": [0.57, 0.85, 4.1, 5.7, 6.8], "r²SCAN+rVV10": [0.6, 0.94, 3.2, 4.9, 6.1], "optB88-vdW": [0.65, 0.84, 4.2, 5.8, 6.8], "RPBE": [0.79, 0.92, 3.3, 5.0, 6.2], "bonds_at_the_saddle": "Ni–O 2.52 Å", "log10_prefactor": 13.1}, {"step": "CH3C(O)CHC(CH2)O* → CH2C(O)CHC(CH2)O* + H*", "times": "9/11", "rev-vdW-DF2": [-0.03, 0.59, 7.7, 8.6, 9.2], "r²SCAN+rVV10": [-0.01, 0.77, 5.8, 7.0, 7.9], "optB88-vdW": [0.06, 0.66, 7.0, 8.0, 8.7], "RPBE": [0.25, 0.73, 6.3, 7.4, 8.2], "bonds_at_the_saddle": "C–H 1.47 Å", "log10_prefactor": 13.8}, {"step": "CH2C(O)CHC(CH2)O* → CH2C(O)CHCO* + CH2*", "times": "9/11", "rev-vdW-DF2": [0.37, 0.98, 4.1, 5.8, 7.0], "r²SCAN+rVV10": [0.48, 1.06, 3.2, 5.1, 6.4], "optB88-vdW": [0.49, 1.02, 3.7, 5.4, 6.7], "RPBE": [0.43, 0.96, 4.3, 5.9, 7.1], "bonds_at_the_saddle": "C–C 2.04 Å", "log10_prefactor": 14.4}, {"step": "CH2C(O)CHCO* → CH2C(CH)O* + CO*", "times": "9/11", "rev-vdW-DF2": [-0.39, 0.61, 7.4, 8.5, 9.2], "r²SCAN+rVV10": [-0.12, 0.84, 4.9, 6.4, 7.5], "optB88-vdW": [-0.4, 0.62, 7.3, 8.4, 9.2], "RPBE": [-0.54, 0.52, 8.3, 9.2, 9.9], "bonds_at_the_saddle": "C–C 1.86 Å", "log10_prefactor": 13.8}, {"step": "CH2C(CH)O* → CH2CO* + CH*", "times": "5/11", "rev-vdW-DF2": [-0.19, 0.53, 8.0, 9.0, 9.7], "r²SCAN+rVV10": [0.01, 0.6, 7.3, 8.4, 9.2], "optB88-vdW": [-0.16, 0.54, 7.9, 8.9, 9.6], "RPBE": [-0.27, 0.49, 8.5, 9.4, 10.0], "bonds_at_the_saddle": "C–C 1.92 Å", "log10_prefactor": 13.7}, {"step": "CH2CO* → CHCO* + H*", "times": "5/11", "rev-vdW-DF2": [-0.42, 0.43, 10.0, 10.6, 11.0], "r²SCAN+rVV10": [-0.39, 0.49, 9.4, 10.1, 10.6], "optB88-vdW": [-0.33, 0.55, 8.8, 9.6, 10.2], "RPBE": [-0.35, 0.49, 9.4, 10.0, 10.5], "bonds_at_the_saddle": "C–H 1.39 Å", "log10_prefactor": 14.4}, {"step": "CHCO* → CO* + CH*", "times": "5/11", "rev-vdW-DF2": [-0.83, 0.31, 10.2, 10.8, 11.2], "r²SCAN+rVV10": [-0.58, 0.49, 8.3, 9.2, 9.8], "optB88-vdW": [-0.88, 0.3, 10.3, 10.9, 11.2], "RPBE": [-0.91, 0.24, 10.9, 11.4, 11.7], "bonds_at_the_saddle": "C–C 1.80 Å", "log10_prefactor": 13.5}, {"step": "CO* → C* + O*", "times": "7/11", "rev-vdW-DF2": [1.17, 2.83, -17.4, -12.2, -8.6], "r²SCAN+rVV10": [1.05, 2.79, -17.0, -11.9, -8.3], "optB88-vdW": [1.19, 2.84, -17.6, -12.3, -8.7], "RPBE": [1.51, 3.11, -20.4, -14.7, -10.7], "bonds_at_the_saddle": "C–O 1.83 Å", "log10_prefactor": 12.7}, {"step": "CO* + O* → CO2*", "times": "7/11", "rev-vdW-DF2": [1.13, 1.62, -3.8, -0.8, 1.4], "r²SCAN+rVV10": [1.22, 1.52, -2.7, 0.1, 2.1], "optB88-vdW": [1.07, 1.62, -3.7, -0.7, 1.4], "RPBE": [0.49, 1.59, -3.4, -0.5, 1.6], "bonds_at_the_saddle": "O–C 1.59 Å", "log10_prefactor": 13.5}, {"step": "CO2* → CO2(g)", "times": "7/11", "rev-vdW-DF2": [0.15, 0.15, 12.5, 12.6, 12.7], "r²SCAN+rVV10": [0.22, 0.22, 11.8, 12.0, 12.2], "optB88-vdW": [0.21, 0.21, 11.9, 12.1, 12.3], "RPBE": [-0.08, 0.0, 13.0, 13.1, 13.1], "log10_prefactor": 14.0}, {"step": "CH2* → CH* + H*", "times": "9/11", "rev-vdW-DF2": [-0.38, 0.29, 10.8, 11.2, 11.5], "r²SCAN+rVV10": [-0.29, 0.35, 10.0, 10.6, 11.0], "optB88-vdW": [-0.36, 0.31, 10.5, 10.9, 11.3], "RPBE": [-0.33, 0.32, 10.4, 10.9, 11.3], "bonds_at_the_saddle": "C–H 1.67 Å", "log10_prefactor": 13.7}, {"step": "CH* → C* + H*", "times": "6/11", "rev-vdW-DF2": [0.43, 1.3, 0.7, 3.0, 4.5], "r²SCAN+rVV10": [0.42, 1.27, 1.0, 3.2, 4.7], "optB88-vdW": [0.48, 1.36, 0.1, 2.5, 4.1], "RPBE": [0.58, 1.43, -0.7, 1.8, 3.5], "bonds_at_the_saddle": "C–H 1.73 Å", "log10_prefactor": 14.4}, {"step": "CH* + C* → CHC*", "times": "13/11", "rev-vdW-DF2": [-0.44, 0.86, 4.0, 5.6, 6.8], "r²SCAN+rVV10": [-0.66, 0.85, 4.2, 5.8, 6.9], "optB88-vdW": [-0.42, 0.89, 3.8, 5.4, 6.6], "RPBE": [-0.5, 0.84, 4.2, 5.8, 6.9], "bonds_at_the_saddle": "C–C 1.96 Å", "log10_prefactor": 13.2}, {"step": "CHC* → C2* + H*", "times": "13/11", "rev-vdW-DF2": [0.51, 1.3, 1.0, 3.1, 4.7], "r²SCAN+rVV10": [0.42, 1.28, 1.2, 3.3, 4.8], "optB88-vdW": [0.53, 1.35, 0.4, 2.6, 4.2], "RPBE": [0.57, 1.35, 0.4, 2.7, 4.3], "bonds_at_the_saddle": "C–H 1.46 Å", "log10_prefactor": 14.5}, {"step": "CH2C(CH)O* + H* → CH2C(CH)OH*", "times": "4/11", "rev-vdW-DF2": [-0.1, 0.86, 4.8, 6.3, 7.4], "r²SCAN+rVV10": [0.03, 0.98, 3.5, 5.3, 6.5], "optB88-vdW": [-0.05, 0.92, 4.2, 5.9, 7.0], "RPBE": [-0.28, 0.79, 5.6, 7.0, 8.0], "bonds_at_the_saddle": "O–H 1.39 Å", "log10_prefactor": 13.9}, {"step": "CH2C(CH)OH* + H* → CH3C(CH)OH*", "times": "4/11", "rev-vdW-DF2": [0.13, 0.78, 4.8, 6.3, 7.4], "r²SCAN+rVV10": [0.21, 0.93, 3.3, 5.0, 6.3], "optB88-vdW": [0.02, 0.76, 5.0, 6.5, 7.5], "RPBE": [-0.23, 0.7, 5.7, 7.0, 8.0], "bonds_at_the_saddle": "C–H 1.50 Å", "log10_prefactor": 13.2}, {"step": "CH3C(CH)OH* + H* → CH3C(CH2)OH*", "times": "4/11", "rev-vdW-DF2": [0.17, 0.68, 5.3, 6.6, 7.6], "r²SCAN+rVV10": [0.15, 0.56, 6.6, 7.7, 8.4], "optB88-vdW": [0.12, 0.68, 5.3, 6.6, 7.5], "RPBE": [0.2, 0.87, 3.3, 4.9, 6.1], "bonds_at_the_saddle": "C–H 1.71 Å", "log10_prefactor": 12.6}, {"step": "CH3C(CH2)OH* → CH3C(CH2)OH(g)", "times": "4/11", "rev-vdW-DF2": [1.12, 1.12, 5.6, 7.7, 9.1], "r²SCAN+rVV10": [1.28, 1.28, 3.9, 6.2, 7.8], "optB88-vdW": [1.05, 1.05, 6.3, 8.2, 9.6], "RPBE": [-0.07, 0.0, 13.0, 13.1, 13.1], "log10_prefactor": 17.5}, {"step": "Si* + H* → SiH*", "times": "13/11", "rev-vdW-DF2": [0.17, 0.76, 5.3, 6.7, 7.7], "r²SCAN+rVV10": [0.13, 0.72, 5.7, 7.0, 8.0], "optB88-vdW": [0.14, 0.73, 5.6, 7.0, 7.9], "RPBE": [0.06, 0.68, 6.1, 7.4, 8.3], "bonds_at_the_saddle": "Si–H 1.54 Å", "log10_prefactor": 13.4}, {"step": "acac* + SiH* → SiHOC(CH3)(CHC(CH3)(O))*", "times": "13/11", "rev-vdW-DF2": [-0.38, 0.37, 9.2, 9.8, 10.3], "r²SCAN+rVV10": [-0.28, 0.43, 8.6, 9.4, 9.9], "optB88-vdW": [-0.38, 0.32, 9.8, 10.3, 10.8], "RPBE": [-0.36, 0.35, 9.4, 10.1, 10.5], "bonds_at_the_saddle": "O–Si 2.38 Å", "log10_prefactor": 13.1}, {"step": "SiHOC(CH3)(CHC(CH3)(O))* + 2 H* → SiH3OC(CH3)(CHC(CH3)(O))*, with no saddle by assumption", "times": "13/11", "note": "Many starts of SiH3OC(CH3)(CHC(CH3)(O))* fell apart as they relaxed on the learned potential PET-MAD, so the simulation lets it split and rejoin with no saddle, beside any path that has one. DFT didn't test that.", "reaction_energy_eV": {"rev-vdW-DF2": 2.78, "r²SCAN+rVV10": 3.09, "optB88-vdW": 2.42, "RPBE": 1.28}}, {"step": "SiH3OC(CH3)(CHC(CH3)(O))* → SiH3OC(CH3)(CHC(CH3)(O))(g)", "times": "13/11", "rev-vdW-DF2": [0.81, 0.81, 9.2, 10.6, 11.5], "r²SCAN+rVV10": [0.98, 0.98, 7.4, 9.0, 10.2], "optB88-vdW": [0.94, 0.94, 7.8, 9.4, 10.5], "RPBE": [-0.1, 0.0, 13.0, 13.1, 13.1], "log10_prefactor": 17.7}, {"step": "Ni* → Ni(s)", "reaction_energy_eV": {"rev-vdW-DF2": -1.17, "r²SCAN+rVV10": -1.26, "optB88-vdW": -1.11, "RPBE": -1.05}}]}, {"dose": "SiH4", "sum": "13/11 SiH4(g) + 13/11 C2* → 13/11 C2H4(g) + 13/11 Si*", "steps": [{"step": "SiH4(g) → SiH4*", "times": "13/11", "rev-vdW-DF2": [-1.83, 0.0, 5.2, 5.1, 5.1], "r²SCAN+rVV10": [-2.15, 0.0, 5.2, 5.1, 5.1], "optB88-vdW": [-1.59, 0.0, 5.2, 5.1, 5.1], "RPBE": [-1.0, 0.0, 5.2, 5.1, 5.1]}, {"step": "SiH4* → SiH* + 3 H*, with no saddle by assumption", "times": "13/11", "note": "Many starts of SiH4* fell apart as they relaxed on the learned potential PET-MAD, so the simulation lets it split and rejoin with no saddle, beside any path that has one. DFT didn't test that.", "reaction_energy_eV": {"rev-vdW-DF2": -1.01, "r²SCAN+rVV10": -0.78, "optB88-vdW": -1.0, "RPBE": -0.9}}, {"step": "SiH* → Si* + H*", "times": "13/11", "rev-vdW-DF2": [-0.17, 0.58, 7.3, 8.3, 9.0], "r²SCAN+rVV10": [-0.13, 0.59, 7.2, 8.2, 9.0], "optB88-vdW": [-0.14, 0.59, 7.2, 8.3, 9.0], "RPBE": [-0.06, 0.62, 6.9, 8.0, 8.7], "bonds_at_the_saddle": "Si–H 1.54 Å", "log10_prefactor": 13.4}, {"step": "C2* + H* → CHC*", "times": "13/11", "rev-vdW-DF2": [-0.51, 0.79, 5.5, 6.9, 7.9], "r²SCAN+rVV10": [-0.42, 0.86, 4.7, 6.3, 7.4], "optB88-vdW": [-0.53, 0.82, 5.1, 6.6, 7.6], "RPBE": [-0.57, 0.78, 5.6, 7.0, 7.9], "bonds_at_the_saddle": "C–H 1.46 Å", "log10_prefactor": 13.8}, {"step": "CHC* + H* → C2H2*", "times": "13/11", "rev-vdW-DF2": [-0.31, 0.82, 5.1, 6.6, 7.7], "r²SCAN+rVV10": [-0.29, 0.84, 4.9, 6.5, 7.6], "optB88-vdW": [-0.34, 0.83, 4.9, 6.5, 7.6], "RPBE": [-0.39, 0.85, 4.8, 6.3, 7.5], "bonds_at_the_saddle": "C–H 1.77 Å", "log10_prefactor": 13.8}, {"step": "C2H2* + H* → CH2CH*", "times": "13/11", "rev-vdW-DF2": [0.68, 0.93, 3.0, 4.7, 6.0], "r²SCAN+rVV10": [0.66, 0.91, 3.1, 4.8, 6.0], "optB88-vdW": [0.59, 0.93, 3.0, 4.7, 6.0], "RPBE": [0.53, 0.88, 3.4, 5.1, 6.3], "bonds_at_the_saddle": "C–H 1.27 Å", "log10_prefactor": 12.9}, {"step": "CH2CH* + H* → C2H4*", "times": "13/11", "rev-vdW-DF2": [-0.02, 0.58, 7.2, 8.3, 9.1], "r²SCAN+rVV10": [-0.04, 0.58, 7.2, 8.4, 9.1], "optB88-vdW": [-0.08, 0.58, 7.1, 8.3, 9.1], "RPBE": [-0.13, 0.57, 7.3, 8.4, 9.2], "bonds_at_the_saddle": "C–H 1.75 Å", "log10_prefactor": 13.4}, {"step": "C2H4* → C2H4(g)", "times": "13/11", "rev-vdW-DF2": [1.1, 1.1, 5.0, 7.0, 8.3], "r²SCAN+rVV10": [1.29, 1.29, 3.0, 5.3, 6.9], "optB88-vdW": [1.01, 1.01, 5.9, 7.8, 9.0], "RPBE": [0.24, 0.24, 13.0, 13.1, 13.1], "log10_prefactor": 16.7}]}]}, "competing_reactions": {"fastest_steps_of_each_reactant_and_ligand": {"Ni(acac)2*": [{"step": "Ni(acac)2* → Ni(CH3C(O)CHC(CH2)O)(acac)* + H*", "rev-vdW-DF2": [-0.3, 0.44, 10.3, 10.9, 11.4], "r²SCAN+rVV10": [-0.62, 0.17, 13.0, 13.1, 13.1], "optB88-vdW": [-0.28, 0.49, 9.8, 10.5, 11.0], "RPBE": [-0.27, 0.43, 10.5, 11.1, 11.5], "bonds_at_the_saddle": "C–H 1.45 Å", "log10_prefactor": 14.8}, {"step": "Ni(acac)2* → Ni(acac)* + acac*", "values": "as above"}, {"step": "Ni(acac)2* + H* → Ni(acac)* + Hacac*", "note": "Its top is the highest of several saddles.", "rev-vdW-DF2": [0.78, 1.18, 0.7, 3.1, 4.9], "r²SCAN+rVV10": [0.92, 1.28, -0.3, 2.3, 4.2], "optB88-vdW": [0.71, 1.09, 1.6, 3.9, 5.5], "RPBE": [-0.58, 0.56, 7.3, 8.6, 9.5], "bonds_at_the_saddle": "Ni–O 2.45 Å, O–H 0.99 Å", "log10_prefactor": 13.6}, {"step": "Ni(acac)2* → Ni(acac)2(g)", "rev-vdW-DF2": [2.17, 2.17, -2.7, 1.5, 4.3], "r²SCAN+rVV10": [2.93, 2.93, -10.7, -5.2, -1.3], "optB88-vdW": [2.18, 2.18, -2.7, 1.4, 4.3], "RPBE": [-1.53, 0.0, 13.0, 13.1, 13.1], "log10_prefactor": 20.6}], "SiH4*": [{"step": "SiH4* → SiH* + 3 H*, with no saddle by assumption", "values": "as above"}, {"step": "SiH4* → SiH4(g)", "rev-vdW-DF2": [1.83, 1.83, -5.1, -1.7, 0.7], "r²SCAN+rVV10": [2.15, 2.15, -8.5, -4.5, -1.7], "optB88-vdW": [1.59, 1.59, -2.6, 0.4, 2.5], "RPBE": [1.0, 1.0, 3.7, 5.6, 6.9], "log10_prefactor": 14.4}], "acac*": [{"step": "acac* → CH3C(O)CHC(CH2)O* + H*", "rev-vdW-DF2": [-0.05, 0.72, 7.3, 8.4, 9.2], "r²SCAN+rVV10": [-0.11, 0.85, 5.8, 7.2, 8.2], "optB88-vdW": [0.0, 0.74, 7.0, 8.2, 9.0], "RPBE": [0.05, 0.65, 7.9, 8.9, 9.7], "bonds_at_the_saddle": "C–H 1.47 Å", "log10_prefactor": 14.7}]}, "the_precursor_alone": {"about": "One dose and purge of the precursor on the clean face at 400 °C, in rev-vdW-DF2's simulation.", "gases_given_off_less_taken_up_per_nm2": {"H2(g)": 11, "CO(g)": 6.3, "Ni(acac)2(g)": -1.6, "CH2CO(g)": 0.056}, "left_on_each_nm2": {"C2*": 4.7, "C*": 0.093}, "one_of_its_routes": "Ni(acac)2(g) → Ni(s) + 4 CO(g) + 7 H2(g) + 3 C2*", "steps": [{"step": "Ni(acac)2(g) → Ni(acac)2*", "values": "as above"}, {"step": "Ni(acac)2* → Ni(CH3C(O)CHC(CH2)O)(acac)* + H*", "values": "as above"}, {"step": "Ni(CH3C(O)CHC(CH2)O)(acac)* → Ni(acac)* + CH3C(O)CHC(CH2)O*", "rev-vdW-DF2": [0.56, 0.98, 3.1, 5.0, 6.2], "r²SCAN+rVV10": [0.72, 1.06, 2.3, 4.2, 5.6], "optB88-vdW": [0.54, 0.96, 3.4, 5.2, 6.4], "RPBE": [-0.55, 0.63, 6.8, 8.0, 8.8], "bonds_at_the_saddle": "Ni–O 2.53 Å", "log10_prefactor": 13.6}, {"step": "Ni(acac)* → Ni(CH3C(O)CHC(CH2)O)* + H*", "values": "as above"}, {"step": "Ni(CH3C(O)CHC(CH2)O)* → Ni* + CH3C(O)CHC(CH2)O*", "values": "as above"}, {"step": "CH3C(O)CHC(CH2)O* → CH2C(O)CHC(CH2)O* + H*", "times": "2", "values": "as above"}, {"step": "CH2C(O)CHC(CH2)O* → CH2C(O)CHCO* + CH2*", "times": "2", "values": "as above"}, {"step": "CH2C(O)CHCO* → CH2C(CH)O* + CO*", "times": "2", "values": "as above"}, {"step": "CH2C(CH)O* → CH2CO* + CH*", "times": "2", "values": "as above"}, {"step": "CH2CO* → CHCO* + H*", "times": "2", "values": "as above"}, {"step": "CHCO* → CO* + CH*", "times": "2", "values": "as above"}, {"step": "CO* → CO(g)", "times": "4", "rev-vdW-DF2": [2.01, 2.01, -4.7, -1.1, 1.4], "r²SCAN+rVV10": [2.03, 2.03, -4.9, -1.3, 1.2], "optB88-vdW": [1.93, 1.93, -3.9, -0.4, 2.0], "RPBE": [1.48, 1.48, 1.0, 3.6, 5.4], "log10_prefactor": 16.5}, {"step": "CH2* → CH* + H*", "times": "2", "values": "as above"}, {"step": "2 CH* → C2H2*", "times": "3", "rev-vdW-DF2": [-0.32, 0.75, 5.0, 6.5, 7.4], "r²SCAN+rVV10": [-0.52, 0.66, 6.0, 7.3, 8.1], "optB88-vdW": [-0.28, 0.78, 4.6, 6.1, 7.2], "RPBE": [-0.31, 0.78, 4.7, 6.2, 7.2], "bonds_at_the_saddle": "C–C 1.90 Å", "log10_prefactor": 13.0}, {"step": "C2H2* → CHC* + H*", "times": "3", "rev-vdW-DF2": [0.31, 1.13, 2.9, 4.8, 6.1], "r²SCAN+rVV10": [0.29, 1.13, 2.9, 4.8, 6.2], "optB88-vdW": [0.34, 1.17, 2.4, 4.4, 5.8], "RPBE": [0.39, 1.24, 1.7, 3.9, 5.3], "bonds_at_the_saddle": "C–H 1.77 Å", "log10_prefactor": 14.7}, {"step": "CHC* → C2* + H*", "times": "3", "values": "as above"}, {"step": "2 H* → H2*, with no saddle by assumption", "times": "7", "note": "Many starts of H2* fell apart as they relaxed on the learned potential PET-MAD, so the simulation lets it split and rejoin with no saddle, beside any path that has one. DFT didn't test that.", "reaction_energy_eV": {"rev-vdW-DF2": 0.82, "r²SCAN+rVV10": 0.85, "optB88-vdW": 0.79, "RPBE": 0.76}}, {"step": "H2* → H2(g)", "times": "7", "rev-vdW-DF2": [0.26, 0.26, 11.8, 12.2, 12.4], "r²SCAN+rVV10": [0.35, 0.35, 10.9, 11.4, 11.7], "optB88-vdW": [0.2, 0.2, 12.5, 12.7, 12.9], "RPBE": [0.0, 0.0, 13.0, 13.1, 13.1], "log10_prefactor": 14.4}, {"step": "Ni* → Ni(s)", "values": "as above"}]}, "by_thermodynamics": {"about": "Each reactant's most favourable overall reaction by itself or with the film, whatever its rate, among the calculated solids and this network's gases, by rev-vdW-DF2's free energy at 300 °C.", "Ni(acac)2": {"reaction": "Ni(acac)2(g) → Ni(s) + 9/2 C(s) + 2 CO2(g) + 7/2 CH4(g)", "electronic energy, and free energy at 200, 300 and 400 °C with each gas at 1 bar, in eV": {"rev-vdW-DF2": [-2.75, -5.83, -6.41, -6.97], "r²SCAN+rVV10": [-2.54, -5.63, -6.2, -6.77], "optB88-vdW": [-2.71, -5.79, -6.37, -6.93], "RPBE": [-3.05, -6.14, -6.71, -7.27]}, "agreement": "The functionals agree on the sign at 300 °C, where they differ by up to 0.51 eV, or 8% of its mean size."}, "SiH4": {"reaction": "3 Ni(s) + SiH4(g) → Ni3Si(s) + 2 H2(g)", "electronic energy, and free energy at 200, 300 and 400 °C with each gas at 1 bar, in eV": {"rev-vdW-DF2": [-2.02, -2.55, -2.65, -2.76], "r²SCAN+rVV10": [-1.96, -2.5, -2.59, -2.7], "optB88-vdW": [-1.74, -2.27, -2.37, -2.48], "RPBE": [-1.72, -2.25, -2.35, -2.46]}, "agreement": "The functionals agree on the sign at 300 °C, where they differ by up to 0.30 eV, or 12% of its mean size."}}, "decomposition_in_the_gas": {"method": "Single points in Gaussian bases in our DFT code, on PBE0-D3(BJ) structures, for the single steps that a search with the learned potential OrbMol-v2 found likeliest. Saddles have transition-state theory's rates, and bonds that break without one a ceiling, from rejoining at every collision. The rates are for 10 Pa of the vapour in 100 Pa of N2, and are forward ones alone, so less is lost where the products rejoin. Surfaces, chains and routes of several steps aren't counted, and can be far faster. Against 5 measured rates of silanes' and aluminium alkyls' eliminations at high pressure, the rates were off by a mean factor of 18.1 in ωB97M-V, 19.8 in PBE0-D3(BJ) and 86.0 in r²SCAN-D4. As free-energy barriers, in ωB97M-V, 8 differences between them of over 0.2 eV (0.68 on average) were 29% off, and 100% had the right sign. So ωB97M-V missed our pass mark (tenfold, with differences under 50% off and 85% right in sign). No transition metal's rate was checked, nor the slowing at low pressure. These rates aren't in the simulation.", "Ni(acac)2": {"fastest_at_400_°C": "Ni(acac)2 → Ni(acac)(CH3) + CH3C(O)CHCO", "doubts": ["Some of these results are doubtful; see the notes after them."], "log10 of a ceiling on the calculated channels' forward rate per second at 200, 300 and 400 °C": {"ωB97M-V": [-10.2, -6.0, -3.0], "PBE0-D3(BJ)": [-9.4, -5.3, -2.4], "r²SCAN-D4": [-10.0, -4.3, -0.3], "ωB97M(2)": [-12.4, -6.2, -1.9], "CCSD(T)": [-10.5, -4.7, -0.6]}, "notes_on_the_results": {"doubts": ["The fastest channel, Ni(acac)2 → Ni(acac)(CH3) + CH3C(O)CHCO, needs a change of spin, so its real rate may be lower by many powers of ten.", "ωB97M-V's barrier of Ni(acac)2 → Ni(acac)(CH3) + CH3C(O)CHCO is 31 kJ/mol above CCSD(T)'s 192 (both electronic), so the main value is unsure."]}}, "SiH4": {"fastest_at_400_°C": "SiH4 → SiH2 + H2", "doubts": ["This molecule is one of the check's. At 837 °C and high pressure, ωB97M-V's rate for single molecules is 7.4 times too slow."], "log10 of the calculated channels' forward rate per second at 200, 300 and 400 °C": {"ωB97M-V": [-13.9, -9.4, -6.3], "PBE0-D3(BJ)": [-14.8, -10.2, -6.9], "r²SCAN-D4": [-15.2, -10.5, -7.2], "ωB97M(2)": [-14.9, -10.2, -7.0], "CCSD(T)": [-14.4, -9.8, -6.7]}}}}, "simulated_growth": {"about": "Simulated every 25 °C. Growth is the metal's atoms a nm² in the last cycle, and counts from 0.15. It's unlimited, as in chemical vapour deposition, if it's over 30 or if a dose of the precursor by itself still deposits over a quarter as much after 200 to 1,900 s of it, on the shared steps, which lack any traps or routes that this cycle's add. That deposit may then still be changing, by tenfold or more. What one reactant deposits otherwise is named at about that share, and etching is a net loss of the metal. Such rates assume an endless supply of gas. Self-limited growth needn't be saturated, since the cycle may clear the residues that stop a reactant by itself. A window is where growth is self-limited, the metal's share of the deposit is within 9 at.% of the film's, the precursor doesn't go on depositing with its residues, and no foreign solid is named. One is named only if it's favoured at the end of every dose (in unlimited growth, of the precursor's), among the elements and the incomplete set of compounds, nearly all binary, that were calculated. The face also has to hold over one atom a nm² of each of its foreign elements, even if only in whole ligands, so a solid may be favoured within a window too. Of several, the one that gains most for each of its atoms is named, though another may be more stable. All four functionals put every checked deposition from a halide, a carbonyl or RuO4 too far uphill, by about half of its enthalpy's mean size, so a lack of growth, or etching, may be false even where they agree.", "doubt": "With no Hubbard U, rev-vdW-DF2 forms NiO from its elements with a static energy of -1.50 eV, 40% less in size than r²SCAN+rVV10's -2.51, so it may miss an oxide. The precursor's carbon has no sink in the model's main runs, so any that stays shuts the face, and limits the growth by assumption. A lack of deposition by the precursor alone, or a window's upper end, is therefore no sign that it's stable. In the other limit, if its carbon can also become graphite with no barrier, which may be too easy, the precursor alone first goes on depositing at 225 °C in rev-vdW-DF2. Only bare C atoms and chains become graphite, so any other fragments can jam the face, and delay that by over 100 K.", "rev-vdW-DF2": {"outcomes": {"50 to 650 °C": "no growth of Ni, with solid Si favoured"}, "°C": [100, 150, 200, 250, 300, 350, 400], "Ni in a cycle": [0, 0, 0, 0, 0, 0, 0], "Ni from the precursor alone, with no sink for its carbon": [0, 0, 0, 0, 0, 0, 0], "Ni from the precursor alone, if its residues can form solids, and its carbon graphite, with no barrier": [0, 0, 0.069, 2.1, 30, 280, 1900], "C left in broken ligands by its first dose": [9.5, 9.5, 9.4, 9.0, 9.5, 9.5, 9.5], "at_400_°C_where_the_cycles_give_no_growth": {"left_on_each_nm2": {"Si*": 19, "C2*": 4.7, "C*": 0.094}, "most_limiting_step": "C2H2* → C2H2(g), in the dose and purge of SiH4. Its barrier on the bare face is 2.83 eV. Made ten times faster both ways, it raises the growth a few cycles later from 2.7e-05 to 4.6e-05, the most of 12 tried that pile up no residue. Over the last 20 of 200 more cycles the mean growth is 0.00017 with that haste, and 1.3e-05 without."}}, "r²SCAN+rVV10": {"outcomes": {"50 to 650 °C": "no growth of Ni, with solid Si favoured"}, "°C": [100, 150, 200, 250, 300, 350, 400], "Ni in a cycle": [0, 0, 0, 0, 0, 0, 0], "Ni from the precursor alone, with no sink for its carbon": [0, 0, 0, 0, 0, 0, 0], "Ni from the precursor alone, if its residues can form solids, and its carbon graphite, with no barrier": [0, 0.014, 0.41, 8.4, 110, 990, 6300], "C left in broken ligands by its first dose": [8.1, 9.5, 9.5, 9.5, 9.5, 9.5, 9.5], "at_400_°C_where_the_cycles_give_no_growth": {"left_on_each_nm2": {"Si*": 20, "C2*": 4.7, "C*": 0.056}, "most_limiting_step": "C2H2* → C2H2(g), in the dose and purge of SiH4. Its barrier on the bare face is 2.99 eV. Made ten times faster both ways, it raises the growth a few cycles later from 3.8e-05 to 8.1e-05, the most of 14 tried that pile up no residue. Over the last 20 of 200 more cycles the mean growth is 0.00037 with that haste, and 1.9e-05 without."}}, "optB88-vdW": {"outcomes": {"50 to 650 °C": "no growth of Ni, with solid Si favoured"}, "°C": [100, 150, 200, 250, 300, 350, 400], "Ni in a cycle": [0, 0, 0, 0, 0, 0, 0], "Ni from the precursor alone, with no sink for its carbon": [0, 0, 0, 0, 0, 0, 0], "Ni from the precursor alone, if its residues can form solids, and its carbon graphite, with no barrier": [0, 0.018, 0.35, 8.0, 100, 850, 5300], "C left in broken ligands by its first dose": [9.7, 9.5, 9.4, 9.4, 9.5, 9.5, 9.5], "at_400_°C_where_the_cycles_give_no_growth": {"left_on_each_nm2": {"Si*": 19, "C2*": 4.7, "C*": 0.14}, "most_limiting_step": "C2H2* → C2H2(g), in the dose and purge of Ni(acac)2. Its barrier on the bare face is 2.65 eV. Made ten times faster both ways, it raises the growth a few cycles later from 0.00037 to 0.0036, the most of 17 tried that pile up no residue. Over the last 20 of 200 more cycles the mean growth is 0.0051 with that haste, and 0.00029 without."}}, "RPBE": {"outcomes": {"50 to 650 °C": "no growth of Ni, with solid Si favoured"}, "°C": [100, 150, 200, 250, 300, 350, 400], "Ni in a cycle": [0, 0, 0, 0, 0, 0, 0], "Ni from the precursor alone, with no sink for its carbon": [0, 0, 0, 0, 0, 0, 0], "Ni from the precursor alone, if its residues can form solids, and its carbon graphite, with no barrier": [0, 0, 0, 0, 0, 0, 0], "C left in broken ligands by its first dose": [0, 0, 0, 0, 0, 0, 0], "at_400_°C_where_the_cycles_give_no_growth": {"left_on_each_nm2": {"Si*": 19}}}, "rev-vdW-DF2, if every adsorbate crowds every other": {"50 to 225 °C": "no growth of Ni, with solid Ni2Si favoured", "250 to 300 °C": "no growth of Ni, with solid NiSi favoured", "325 °C": "no growth of Ni, with solid Ni3Si2 favoured", "350 to 650 °C": "no growth of Ni, with solid NiSi favoured"}}, "one_simulated_cycle": {"about": "Cycle 100 of rev-vdW-DF2's simulation at 400 °C, on each nm². Only the largest amounts are given.", "doses": [{"dose": "Ni(acac)2", "gases_given_off_less_taken_up": {}, "left_after_its_purge": {"Si*": 19, "C2*": 4.7, "C*": 0.094}}, {"dose": "SiH4", "gases_given_off_less_taken_up": {}, "left_after_its_purge": {"Si*": 19, "C2*": 4.7, "C*": 0.094}}]}, "simulated_window_up_to_400_°C": {"rev-vdW-DF2": "none", "r²SCAN+rVV10": "none", "optB88-vdW": "none", "RPBE": "none", "agreement": "No functional has one.", "rev-vdW-DF2, if every adsorbate crowds every other": "none"}}